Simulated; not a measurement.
{"formula": "Sr4MnSn3O12", "space_group": "Im-3m", "property": "effective masses", "method": {"name": "r²SCAN+U without spin–orbit coupling or phonons, as the bare bands' conductivity masses, averaged over each edge's carriers at 300 K", "program": "The DFT code and BoltzTraP2 26.3.1", "known_error": "We have no test on magnets, whose masses depend strongly on the functional and the U."}, "notes": ["The distance to the next band is the least at one k-point, among the states within 0.1 eV of the edge.", "The masses are averaged over magnetic domains.", "The moments are held in their order, which a real crystal may have lost at 300 K. Another order, even of nearly the same energy, can halve or double a heavy mass.", "The calculated cell is nearly 8 copies of a smaller one. That folds the bands, so the next band can be the same one, brought from another wavevector.", "These masses can depend strongly on the U, and with the same U two codes differed by a quarter in one of our tests. Real carriers in such a crystal may hop as small polarons, which are left out.", "The remaining notes are on the crystal's structure and ground state.", "In our tests on oxides, the gap in r²SCAN with a U missed measured ones by 0.5 eV on average, and was about as often too wide as too narrow.", "r²SCAN+U can choose the wrong magnetic order, or give one to a crystal that really has none."], "caution": "The crystal's structure or ground state is in some doubt; see the notes after the results.", "values": {"electron_mass_mₑ": 2.7, "electron_density_of_states_mass_mₑ": 3.9, "effective_density_of_conduction_states_at_300_K_per_cm3": 1.9e+20, "distance_to_the_next_conduction_band_of_its_spin_eV": 0.0, "hole_mass_mₑ": 2.5, "hole_density_of_states_mass_mₑ": 5.1, "effective_density_of_valence_states_at_300_K_per_cm3": 2.9e+20, "distance_to_the_next_valence_band_of_its_spin_eV": 0.0}, "structure": {"cell": {"a": 7.995}, "sites": [["Sr", "8c", 0.25, 0.25, 0.25], ["Mn", "2a", 0, 0, 0], ["Sn", "6b", 0, 0.5, 0.5], ["O", "12d", 0.25, 0, 0.5], ["O", "12e", 0.2412, 0, 0]], "relaxed_in": "r²SCAN+U (U = 1.7 eV on Mn)", "starting_structure": "a calculated one from the Alexandria database"}, "ground_state": {"method": "r²SCAN+U", "program": "dft", "energy_above_hull_meV_per_atom": 48, "magnetic_order": "antiferromagnetic", "kind_of_order_is_decided_in_this_method": false}, "notes_on_the_results": {"notes": ["Three bands of one spin meet at the valence top.", "The remaining notes are on the crystal's structure and ground state.", "The magnetic order is undecided, since the lowest states are too close to rank with confidence.", "The gap depends on the order: in r²SCAN+U and on the same k-points, another state, with a net moment of 3.0 μB per formula unit, has a gap that is 0.13 eV narrower."]}, "run_times": {"this_property": ["r²SCAN+U single point with band energies, 6 runs (40 atoms, 108 k-points, spin-polarised): from 37 s (bands at 1 k-point) to 3.5 min (bands at 250 k-points) on 16 vCPUs (AMD EPYC), summing to 14 min.", "BoltzTraP2, band interpolation and Boltzmann transport (40 atoms, 16 bands, 404 irreducible k-points): 10 s on 4 vCPUs (AMD EPYC).", "Together these used 3.7 vCPU-hours."]}}